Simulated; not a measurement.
{"formula": "WNi2Rh3", "space_group": "Cmmm", "property": "magnetic ground state among collinear orders", "method": {"name": "r²SCAN", "program": "dft", "known_error": "On metals of V to Ni other than oxides and halides in our tests, it told rightly whether a magnet has a net moment or is an antiferromagnet in 82 of 96, made strong magnets' net moments 14% too large on average, and gave moments to 13 of 22 that have no magnetic order. Its competing phases and elements may have used any of our builds. Put on one zero, their energies agreed within 0.13 meV per atom in nine of ten, but about one magnetic run in fifty ended in another state."}, "notes": ["The moments are spins alone, and a site's is that within a sphere whose radius is about 0.4 of its atom's shortest bond.", "A label such as Rh1 counts that element's sites, in the structure's order.", "The values with spin–orbit coupling rest on a further run, with no atom moved and the spins started along c. All the others leave it out.", "Moments that are too large can reverse the polarisation's sign, as they do in iron.", "In our tests r²SCAN made most magnetic metals' net moments too large, a few by over half. A weak moment can be several times too large, and even a large one may not be real."], "caution": "Some of these results are doubtful; see the notes after them.", "values": {"magnetic_order": "ferromagnetic", "kind_of_order_is_decided_in_this_method": true, "net_moment_μB_per_formula_unit": 1.72, "magnetisation_T": 0.26, "site_moments_μB": {"W": -0.06, "Ni": 0.59, "Rh1": 0.24, "Rh2": 0.26}, "spin_polarisation_at_fermi_level_percent": -10, "with_spin_orbit": {"sizes_of_spin_moments_μB": {"Ni": 0.58, "Rh": 0.24}, "net_spin_moment_μB_per_formula_unit": 1.66}, "without_it_on_the_same_k_points": {"sizes_of_spin_moments_μB": {"Ni": 0.58, "Rh": 0.25}, "net_spin_moment_μB_per_formula_unit": 1.69}, "list_of_orders": [{"order": "parallel spins", "energy_meV_per_magnetic_atom": 0}, {"order": "spins opposed in all of the Ni–Ni pairs at 2.75 Å and none at 3.64 Å (0.4 μB on Ni and 0.2 μB on only 1/3 of the Rh)", "energy_meV_per_magnetic_atom": 25}, {"order": "spins opposed in none of the Ni–Ni pairs at 2.75 Å and 2/3 at 3.64 Å (0.4 μB on Ni and no moment on Rh)", "energy_meV_per_magnetic_atom": 36}, {"order": "spins opposed in all of the Ni–Ni pairs at 2.75 Å and 2/3 at 3.64 Å (0.4 μB on Ni and no moment on Rh)", "energy_meV_per_magnetic_atom": 38}]}, "structure": {"cell": {"a": 3.819, "b": 11.247, "c": 3.647}, "sites": [["W", "2a", 0, 0, 0], ["Ni", "4i", 0, 0.3382, 0], ["Rh", "2c", 0.5, 0, 0.5], ["Rh", "4j", 0, 0.168, 0.5]], "relaxed_in": "r²SCAN", "starting_structure": "a calculated one from the Alexandria database"}, "ground_state": {"method": "r²SCAN", "program": "dft", "energy_above_hull_meV_per_atom": 68}, "notes_on_the_results": {"notes": ["By their coarse meshes of k-points, the list's energies can be several meV off.", "The polarisation is averaged over about 0.1 eV, and is negative since it favours the minority spin.", "This is the lowest state found from 26 collinear starts. The list's distances and energies, per Ni, are from rougher runs with fewer k-points, on the structure relaxed from parallel spins. With the two compared states relaxed and with the full k-points, the best other state lies 28 meV per Ni higher. The list leaves out further states, from +40 up."]}}